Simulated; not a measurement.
{"formula": "Cu2HgSiTe4", "space_group": "I-42m", "property": "lattice thermal conductivity", "of": {"temperature_K": 600}, "method": {"name": "the phonons' Boltzmann equation with three-phonon, four-phonon and isotope scattering, and wave-like tunnelling between branches, on forces from r²SCAN+rVV10", "program": "The DFT code, phono3py 4.13 and FourPhonon 1.3, with our own scripts for the force constants", "known_error": "In our tests near 300 K, some in PBEsol, crystals that were too anharmonic for this method or had imaginary modes came out at 0.3 to 4 times the measured value."}, "notes": ["The crystal is taken as perfectly ordered, and any mixing of its elements on one kind of site, as in a solid solution, would usually lower the conductivity, and greatly if their masses differ widely.", "Wavevectors q are in the reciprocal axes of the conventional cell.", "The values leave out spin–orbit coupling.", "The remaining notes are on the crystal's structure and ground state.", "The ground state's two gaps alone don't show whether spin–orbit coupling has inverted the bands.", "r²SCAN+rVV10 puts Cu's and Ag's filled d levels too high, so such a compound's gap is typically 0.6 to 1.1 eV too narrow, and can close.", "With spin–orbit coupling a gap in r²SCAN+rVV10 is usually too narrow, unless the bands are inverted, so it needn't be nearer the real one than the gap without."], "caution": "Some of these results are doubtful; see the notes after them.", "structure": {"cell": {"a": 6.117, "c": 11.78}, "sites": [["Cu", "4d", 0, 0.5, 0.25], ["Hg", "2a", 0, 0, 0], ["Si", "2b", 0, 0, 0.5], ["Te", "8i", 0.2295, 0.2295, 0.3646]], "relaxed_in": "r²SCAN+rVV10", "starting_structure": "a calculated one from the Materials Project"}, "values": {"conductivity_W_per_m_K": null}, "ground_state": {"method": "r²SCAN+rVV10", "program": "dft", "energy_above_hull_meV_per_atom": 0, "magnetic_order": "none"}, "notes_on_the_results": {"notes": ["The conductivity isn't settled at 600 K, since in displacements as large as thermal motion's the cubic forces are 31.1% of the harmonic ones, and we trust this perturbation theory only up to 30%. The fitted force constants give no imaginary phonon.", "The solution itself came to 1.11 W/(m K), as a mean over directions. That and the figures below may be far off, and count as no values. In our tests, crystals that were too anharmonic mostly came out at 0.4 to 0.9 times their measured conductivities, but CuI at 4 times. The force constants were fitted to the forces in 140 randomly displaced supercells, without the long-range forces of Born charges, which couldn't be calculated.", "By direction, the solution came to 1.21 W/(m K) in the plane of a and b, and 0.91 along c.", "The heat capacity is 1.48 MJ/(m³ K). In displacements as large as classical thermal motion's, the cubic forces are 31% of the harmonic ones. The strongest bonds set that figure, which says little of a loosely held atom. Over all the modes, most of which carry little heat, the phonons' widths are on average 5.8% of their frequencies, and would be 3.3% without four-phonon scattering. Four-phonon collisions make 34% of the scattering of those that carry the heat.", "Half of the heat is carried by phonons below 21 cm⁻¹, and nine tenths below 84, in a spectrum that reaches 361 and whose widest gap runs from 181 to 320. Half is carried by free paths of over 29 nm, in modes that hold 0.36% of the heat capacity. Half is carried by phonons that are faster than 1.7 km/s, and half by those that live longer than 16 ps. These medians follow whichever modes still carry the heat, so more scattering can raise them.", "By frequency, 49% of the heat is carried below 20 cm⁻¹, and from there, in steps of 10 cm⁻¹, the shares are 12, 5, 9, 6, 4, 4, 3 and 3%, with 5% above 100. By branch, counted from the lowest at each wavevector, the first 6 carry 30, 21, 14, 7, 8 and 2%, and the other 18 together 18%.", "These are the 8 modes with the largest shares of the heat on this mesh of 1,210 wavevectors, each with its number of equivalent wavevectors, its frequency, speed and lifetime, and their joint share: branch 1 at q = (1/11, 0, 0), ×4, 11 cm⁻¹, 2.1 km/s, 160 ps, 7.9%; branch 3 at q = (1/11, 0, 0), ×4, 17 cm⁻¹, 3.4 km/s, 44 ps, 5.4%; branch 1 at q = (1/11, 0, 1/5), ×8, 11 cm⁻¹, 1.4 km/s, 120 ps, 4.5%; branch 2 at q = (1/11, 0, 0), ×4, 11 cm⁻¹, 2.0 km/s, 92 ps, 4.1%; branch 3 at q = (0, 0, 1/5), ×2, 19 cm⁻¹, 3.2 km/s, 53 ps, 3.5%; branch 2 at q = (1/11, 0, 1/5), ×8, 16 cm⁻¹, 1.9 km/s, 44 ps, 3.4%; branch 1 at q = (1/11, 1/11, 1/5), ×8, 15 cm⁻¹, 1.5 km/s, 68 ps, 2.7%; branch 2 at q = (1/11, 1/11, 0), ×4, 15 cm⁻¹, 2.0 km/s, 62 ps, 2.5%. The modes nearest Γ also stand for the longer waves that the mesh misses, so their shares, and those of the lowest frequencies, depend on the mesh. The four-phonon rates are sampled at random, so the lifetime and share of a mode that is scattered mostly that way can be far off.", "It would be 54% higher without four-phonon scattering, the same with one isotope of each element, and 1% lower by relaxation times, which treat every collision as resisting the flow. Tunnelling between modes gives 10% of it, or 0.11 W/(m K), which is left out of the shares of the heat above. Tunnelling isn't calculated again for any figure in grains, with one isotope or without four-phonon scattering. Our own correction for the longest sound waves, which phono3py's mesh samples poorly, gives 15% of the conductivity. In grains of 100 nm, whose walls scatter every phonon, it is 0.76 W/(m K), or 68% as much.", "At 600 K its phonons are strongly damped. Heat then also shifts their frequencies, which is left out, and can change the value by a third or more.", "A separate calculation of its harmonic spectrum, by frozen waves, found no imaginary mode at its own wavevectors."]}, "run_times": {"this_property": ["Drawing of randomly displaced supercells: 1 s on 4 vCPUs (Intel Xeon).", "r²SCAN+rVV10 single point, 128 runs: from 17 s (24 atoms, 12 k-points) to 2.0 min (40 atoms, 6 k-points) on 16 vCPUs, summing to 80 min.", "r²SCAN+rVV10 single point, 16 runs (24 atoms, 9 k-points): 57 s to 2.2 min each on 4 vCPUs, summing to 28 min.", "r²SCAN DFPT permittivity and Born charges with their ground state (8 atoms, 200 k-points, 800-point k-mesh for the field's response in a reduced basis): 5.8 min on 16 vCPUs (Intel Xeon).", "r²SCAN DFPT permittivity and Born charges with their ground state (8 atoms, 800 k-points, 1,920-point k-mesh for the field's response in a reduced basis): 26 min on 32 vCPUs (AMD EPYC).", "phono3py and FourPhonon, phonon Boltzmann transport with three-phonon scattering and randomly sampled four-phonon processes, after a fit of force constants to given forces (8 atoms, 1,210 three-phonon q-points): 3.0 min on 16 vCPUs (AMD EPYC).", "Together these used 39 vCPU-hours."]}}